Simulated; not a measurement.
{"formula": "Li2BeBr4", "space_group": "I-42m", "property": "refractive index and optical absorption", "method": {"name": "r²SCAN+rVV10 by independent particles, moved to HSE06's gap, without excitons, local fields, phonons or spin–orbit coupling", "program": "dft", "known_error": "In our tests on 54 crystals with direct gaps over 1.2 eV, it missed the refractive index measured below the gap by 3% on average, while Abbe numbers were about a quarter too high, and absorption near the edge was often only half the measured."}, "notes": ["The onsets rest on HSE06's gap, which is too narrow in such halides, and leave out excitons, which lower a real edge and so take back part of that error. In our tests on five, that gap lay from 1.5 eV under the measured edge of absorption to 0.3 above it.", "The remaining notes are on the crystal's structure and ground state.", "The gap of a halide in r²SCAN+rVV10 is typically 25 to 35% too narrow, by our tests."], "caution": "Some of these results are doubtful; see the notes after them.", "values": {"refractive_index_at_long_wavelengths": 1.72, "electronic_permittivity": 2.97, "refractive_index_at_589_nm": 1.75, "birefringence_at_long_wavelengths": 0.004, "birefringence_at_589_nm": 0.003, "abbe_number": 41, "onset_of_direct_absorption_at_1_per_μm_eV": 6.48, "onset_above_band_gap_eV": 0.09, "onset_of_direct_absorption_at_10_per_μm_eV": 7.07, "direct_absorption_at_589_nm_per_μm": 0, "efficiency_of_an_ideal_solar_cell_0.5_μm_thick_by_direct_absorption_percent": 0.0}, "structure": {"cell": {"a": 5.86, "c": 10.327}, "sites": [["Li", "4d", 0, 0.5, 0.25], ["Be", "2a", 0, 0, 0], ["Br", "8i", 0.2225, 0.2225, 0.1151]], "relaxed_in": "r²SCAN+rVV10", "starting_structure": "a calculated one from the Alexandria database"}, "ground_state": {"method": "r²SCAN+rVV10", "program": "dft", "energy_above_hull_meV_per_atom": 17, "magnetic_order": "none"}, "notes_on_the_results": {"notes": ["Every transition is moved up by 0.61 eV, which makes the least direct gap 6.43 eV, as in HSE06. The band gap in HSE06 is 6.40 eV, and without phonons nothing is absorbed between the two.", "The transition across r²SCAN+rVV10's least direct gap, at Γ, is allowed: its Kane energy 2|p|²/m is 3.86 eV, as a mean over polarisations (0.00 across c and 12 along c). Another strong transition lies only 0.09 eV higher, and isn't counted.", "Some polarisation reaches 1 per μm at 6.44 eV, and at 6.52 eV all of them do, a spread of 0.09 eV. By axis, it is first reached at 6.52 eV across c and 6.44 eV along c.", "Up to 13 eV, the mean ε₂, smoothed by 0.1 eV, has peaks of 6.0 at 9.2 eV and 6.4 at 10.1 eV.", "Spin–orbit coupling, which is left out, narrows the band gap by 0.08 eV, and may move the onsets by as much.", "The remaining notes are on the crystal's structure and ground state.", "The crystal lies 17 meV per atom above another structure of this formula, one built by analogy in space group Pnma."]}, "run_times": {"this_property": ["HSE06 single point with band energies (7 atoms, 32 k-points, bands at 3 k-points): 7 s on 16 vCPUs (Intel Xeon).", "r²SCAN+rVV10 single point with independent-particle optics (7 atoms, 5×5×5 k-mesh, 54 bands, k·p interpolation between the k-points): 17 s on 4 vCPUs (Intel Xeon).", "r²SCAN+rVV10 single point with independent-particle optics (7 atoms, 5×5×5 k-mesh, 1 k-point for the optics, 21 empty bands): 21 s on 4 vCPUs (Intel Xeon).", "Together these used 4.4 vCPU-minutes."]}}